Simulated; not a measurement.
{"formula": "Fe6GaSi", "space_group": "P4/mmm", "property": "orbital make-up of the electronic states", "method": {"name": "r²SCAN, with Löwdin's projections of the states", "program": "our DFT code", "known_error": "In our tests on 61 crystals, our DFT code and VASP agreed within 0.05 eV on a centre and 1 point on a share nine times in ten, but another choice of orbitals often changes a share by 10 to 60% of itself, and typically moves a centre by 0.1 eV, or by 0.3 for an early metal's d and 0.7 for a metal's p."}, "notes": ["Our DFT code projects the states on free atoms' orbitals, made orthogonal by Löwdin's method, and our own script averages over energy, so counts and shares are approximate.", "A shell's centre is the mean energy of the middle 80% of its filled states, over all its element's atoms, and its marks are the means around their 10% and 90% points. Its count includes its share of the bonds, so a formally empty shell has one too.", "Energies are from the Fermi level, and states are counted down to −12 eV, or −17 for Ga 4s, Ga 4p and Si 3p. A shell may have gaps between its marks, so its centre is a mean and needn't be a level. Weight in a distant band can pull a mark far out, and the centre too.", "Densities of states are of both spins, and are converged to about 5%, except beside narrow peaks and in dips. Those at the Fermi level are averaged over about 0.1 eV, so beside a steep edge they take in its tail.", "The rest of the states lies in shells that aren't named, such as most elements' outer s, or in no orbital, as between the atoms. Most metals' empty p shells aren't projected on, so their neighbours' counts and shares take in part of that weight.", "The remaining notes are on the crystal's structure and ground state.", "r²SCAN puts the magnetic metals Cr, Fe and Co too low in energy beside many of their compounds, so one that has been made can seem unstable, most of all where that element is among its competing phases.", "r²SCAN can give a metal moments that are too large, or that the real one lacks, and can choose the wrong order."], "caution": "The crystal's structure or ground state is in some doubt; see the notes after the results.", "structure": {"cell": {"a": 4.197, "c": 5.332}, "sites": [["Fe", "1a", 0, 0, 0], ["Fe", "1d", 0.5, 0.5, 0.5], ["Fe", "4i", 0, 0.5, 0.2402], ["Ga", "1b", 0, 0, 0.5], ["Si", "1c", 0.5, 0.5, 0]], "relaxed_in": "r²SCAN", "starting_structure": "a calculated one from the Open Quantum Materials Database"}, "values": {"filled_shells": {"Fe 3d": {"electrons_per_atom": 6.8, "centre_eV": -2.63, "lower_mark_eV": -4.8, "upper_mark_eV": -0.9}, "Ga 4s": {"electrons_per_atom": 1.3, "centre_eV": -7.92, "lower_mark_eV": -9.3, "upper_mark_eV": -3.8}, "Ga 4p": {"electrons_per_atom": 2.8, "centre_eV": -3.97, "lower_mark_eV": -6.7, "upper_mark_eV": -1.3}, "Si 3p": {"electrons_per_atom": 3.3, "centre_eV": -4.66, "lower_mark_eV": -6.7, "upper_mark_eV": -1.6}}, "states_at_the_fermi_level_per_eV_per_atom": 0.59, "mean_states_per_eV_per_atom_in_ranges_from_the_fermi_level": {"−1.5 to 0 eV": 0.92, "−0.3 to 0 eV": 0.52, "0 to 0.3 eV": 0.62, "0 to 1.5 eV": 0.55}, "shares_at_the_fermi_level_percent": {"Fe 3d": 79, "Si 3p": 6, "Ga 4p": 5, "Ga 4s": 1, "the rest": 10}, "states_at_the_fermi_level_per_eV_per_atom_of_its_element": {"Fe 3d": 0.62, "Ga 4s": 0.037, "Ga 4p": 0.22, "Si 3p": 0.27}}, "ground_state": {"method": "r²SCAN", "program": "our DFT code", "energy_above_hull_meV_per_atom": 35, "magnetic_order": "ferromagnetic"}, "notes_on_the_results": {"notes": ["Within 1.5 eV of the Fermi level the density of states, per eV and atom and averaged over about 0.1 eV, is highest (1.69) at −1.45 eV. Within 1.5 eV of the Fermi level it is lowest (0.42) at +1.05 eV.", "The remaining notes are on the crystal's structure and ground state.", "Another structure of this formula, one built by analogy with a form of Ni₆GaSi, in space group P4/mmm too but with its atoms arranged differently, lies 33 meV per atom below the crystal."]}, "run_times": {"this_property": ["Our DFT code, r²SCAN single point with density of states (8 atoms, 567 k-points, 3,328-point k-mesh for the density of states, spin-polarised): 39 s on 16 vCPUs (Intel Xeon)."]}}